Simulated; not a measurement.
{"formula": "Ba3ZnU2O9", "space_group": "P-3m1", "property": "refractive index and optical absorption", "method": {"name": "r²SCAN+U by independent particles, moved to HSE06's gap, without excitons, local fields, phonons or spin–orbit coupling", "program": "dft", "known_error": "We have no test on magnets, and in our tests on 54 other crystals with direct gaps over 1.2 eV, it missed the refractive index measured below the gap by 3% on average."}, "notes": ["In a magnet one shift for all transitions is crude, and those within an ion's own shell, which colour many such crystals, are missing. With uranium, spin–orbit coupling could lower the edge by anything from almost nothing to about 1.2 eV, and no value from this spectrum is corrected for that. If p, d or f levels of uranium form a band edge, spin–orbit coupling mixes them, which can brighten a weak or forbidden transition, though not one that parity forbids. r²SCAN+U misplaces the f levels of uranium, so the transitions from or to them are unreliable.", "Spin–orbit coupling, which is left out, splits a partly filled f shell, and may change the gap and this spectrum markedly.", "The onsets share the error of HSE06's gap. We have no test on such magnets, and in our tests on four magnetic dioxides of actinides HSE06 missed the measured gap by 0.3 eV on average.", "The remaining notes are on the crystal's structure and ground state.", "The ground state's moments on uranium are the spins alone, without the orbital moments that spin–orbit coupling brings. The real moments on uranium, and their order, may be quite different, or they may vanish.", "In our tests on UO₂, CeO₂ and CeF₃, the gap in r²SCAN+U was about 1 to 3 eV too narrow (against the measured gaps in Chen and Kaltsoyannis, J. Phys. Chem. C 126, 11426, 2022; Lukens et al., Chemical Science, 2023; and Itoh et al., Journal of Luminescence, 2009).", "With spin–orbit coupling a gap in r²SCAN+U is usually too narrow, so it needn't be nearer the real one than the gap without.", "r²SCAN+U can choose the wrong magnetic order, or give one to a crystal that really has none."], "values": {"refractive_index_at_long_wavelengths": 2.05, "electronic_permittivity": 4.18, "refractive_index_at_589_nm": 2.09, "refractive_index_at_589_nm_by_polarisation": {"across c": 2.08, "along c": 2.1}, "birefringence_at_long_wavelengths": 0.015, "birefringence_at_589_nm": 0.016, "abbe_number": 33, "onset_of_direct_absorption_at_1_per_μm_eV": 4.81, "onset_above_band_gap_eV": 1.0, "onset_of_direct_absorption_at_10_per_μm_eV": 5.34, "direct_absorption_at_589_nm_per_μm": 0, "efficiency_of_an_ideal_solar_cell_0.5_μm_thick_by_direct_absorption_percent": 0.1}, "structure": {"cell": {"a": 6.036, "c": 7.469}, "sites": [["Ba", "1a", 0, 0, 0], ["Ba", "2d", "1/3", "2/3", 0.3503], ["Zn", "1b", 0, 0, 0.5], ["U", "2d", "1/3", "2/3", 0.8223], ["O", "3e", 0.5, 0, 0], ["O", "6i", 0.1671, 0.8329, 0.6656]], "relaxed_in": "r²SCAN+U (U = 1 eV on uranium)", "starting_structure": "a calculated one from the Alexandria database"}, "ground_state": {"method": "r²SCAN+U", "program": "dft", "energy_above_hull_meV_per_atom": 0, "magnetic_order": "antiferromagnetic"}, "notes_on_the_results": {"notes": ["Every transition is moved up by 1.21 eV, which makes the least direct gap 3.82 eV, as in HSE06. That is also its band gap, to within 0.02 eV.", "The transition across r²SCAN+U's least direct gap, at Γ, is forbidden or nearly so: its Kane energy 2|p|²/m is under 0.01 eV. The first transition at that point whose mean Kane energy is 1 eV or more lies 1.80 eV higher.", "Direct absorption that is under 1 per μm, but can still matter in a thick piece, begins at the least direct gap of 3.82 eV.", "The polarisations' onsets lie close together: their spread, from where one reaches 1 per μm to where all do, is 0.04 eV.", "Up to 11 eV, the mean ε₂, smoothed by 0.1 eV, has peaks of 3.9 at 6.8 eV and 6.7 at 8.9 eV."]}, "run_times": {"this_property": ["HSE06 single point with band energies, 2 runs (15 atoms, 36 k-points, bands at 3 k-points, spin-polarised): 2.9 to 3.1 min each on 16 vCPUs (Intel Xeon).", "PBEsol+U single point, 2 runs (15 atoms, 18 k-points, spin-polarised): 20 to 23 s each on 4 vCPUs (Intel Xeon).", "PBEsol+U search for the lowest filling of the orbitals (15 atoms, 18 k-points, spin-polarised, light settings): 22 s on 4 vCPUs (Intel Xeon).", "r²SCAN+U single point with independent-particle optics, 2 runs (15 atoms, 144 k-points, spin-polarised): 2.5 min (1 k-point for the optics, 64 empty bands) and 50 min (88 empty bands, k·p interpolation between the k-points) on 4 vCPUs (Intel Xeon).", "Together these used 5.2 vCPU-hours."]}}